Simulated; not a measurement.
{"formula": "NH6PO4", "space_group": "I-42d", "property": "spin–orbit splittings at the band edges", "method": {"name": "r²SCAN with spin–orbit coupling", "program": "dft", "known_error": "In our tests on 11 semiconductors with no atom heavier than tellurium, r²SCAN's split-off energies were typically 5% under the measured ones (in Carrier and Wei, arXiv:cond-mat/0403409), while its gaps are usually too narrow, and its spin splittings have had only one test against measurement (Sakano et al., arXiv:1205.3005)."}, "notes": ["The bands, and so the gap, were made self-consistent with spin–orbit coupling, with no atom moved.", "Coordinates of k are in the reciprocal axes of the conventional cell.", "The remaining notes are on the crystal's structure and ground state.", "The gap in r²SCAN is typically 20 to 30% too narrow, by our tests."], "structure": {"cell": {"a": 7.371, "c": 7.633}, "sites": [["N", "4a", 0, 0, 0], ["H", "8d", 0.3551, 0.25, 0.125], ["H", "16e", 0.0185, 0.6136, 0.3264], ["P", "4b", 0, 0, 0.5], ["O", "16e", 0.0881, 0.6493, 0.8632]], "relaxed_in": "r²SCAN", "starting_structure": "a calculated one from the Materials Project"}, "values": {"r²SCAN_gap_without_the_coupling_eV": 6.22, "r²SCAN_gap_with_the_coupling_eV": 6.22, "valence_top_at": "near k = (0.35, 0.33, 0.02)", "conduction_bottom_at": "Γ", "valence_spin_splitting_meV": 11, "conduction_spin_splitting_meV": 0, "conduction_spin_splitting_coefficient_α_eV_Å": "under 0.05"}, "measured": ["Measured: optical gap 6.8 eV (approximate one-photon absorption edge)."], "ground_state": {"method": "r²SCAN", "program": "dft", "energy_above_hull_meV_per_atom": 6, "magnetic_order": "none"}, "notes_on_the_results": {"notes": ["Without the coupling, neither edge is a threefold level that lies clear of the other bands, so no split-off energy is given.", "Spins at the valence edge: the band's two branches lie 11 meV apart. The edge lies 0.190 Å⁻¹ from the zone-boundary point k = (0.5, 0.5, 0), where time reversal makes them meet, and 23 meV higher than the band there. That is more than the splitting, so the edge has been moved by something else, and no linear coefficient describes it. Close to that point the band's branches part by 2αk, with α of 0.22 eV Å along [1 1 0] and next to nothing across it, which doesn't count as the edge's.", "Spins at the conduction edge: the band's two branches lie within 1 meV of each other. Near Γ they have no splitting that is linear in k, or one with a coefficient under 0.05 eV Å.", "The remaining notes are on the crystal's structure and ground state.", "The crystal lies 6 meV per atom above another structure of this formula, one from the Materials Project in space group Fdd2, made of separate H₂PO₄ and NH₄ groups."]}, "run_times": {"this_property": ["r²SCAN+SOC single point with band energies (24 atoms, 45 k-points, with a search for the band edges over many further k-points): 28 s on 16 vCPUs (AMD EPYC)."]}}